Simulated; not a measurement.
{"formula": "YAgAl3", "space_group": "I4mm", "property": "optical response and colour of a metal", "method": {"name": "r²SCAN", "program": "dft", "known_error": "In our tests on 21 metals, its reflectance near 633 nm missed the measured one by 4 percentage points in the median, but by 19 to 28 in copper, TiN and AuAl₂, and in an earlier test by 38 in VN."}, "notes": ["The spectrum is that of independent particles, without local fields or spin–orbit coupling. The free electrons' damping isn't calculated, but taken as 0.1 eV. The transitions between bands are smeared by 0.1 eV, and their lifetimes, which would smooth peaks and dips, are left out.", "A reflectance is a flat surface's at normal incidence, and the colour is that of its mirror reflection in daylight. They and ε are means over polarisations. The film is free-standing and has that mean ε, and the sunlight is AM1.5G. The sphere is far smaller than the wavelength, and a value for a range is a mean over photon energy. The dip is the lowest clear local minimum from 390 to 750 nm, and its place is only rough.", "r²SCAN puts the filled d bands of Ag too high, so any transitions from them begin too low, in a true metal by some tenths of an eV.", "The lowest plasmon is taken as the first energy at which ε₁ rises through zero with an ε₂ under 2, or under 5 if that zero is sharp. The strongest peak of energy loss can lie far higher. Over 8 eV ε₁ often grazes zero, so the plasmon can be many eV wide, and another zero could have counted. Its energy hasn't been tested against measurement."], "caution": "The crystal's structure or ground state is in some doubt; see the notes after the results.", "values": {"unscreened_plasma_energy_of_free_electrons_eV": 3.94, "least_unscreened_plasma_energy_over_polarisations_eV": 2.52, "polarisation_of_plasmon_and_onset": "across c", "lowest_plasmon_eV": 13.48, "interband_onset_eV": null, "reflectance_percent": {"450 nm": 57, "550 nm": 57, "633 nm": 59, "650 nm": 59}, "permittivity_at_633_nm": {"ε1": -0.77, "ε2": 28}, "dip_in_reflectance": {"wavelength_nm": 500, "reflectance_percent": 56}, "interband_ε2": {"0.5 eV": 16, "0.75 eV": 63, "1 eV": 30, "1.25 eV": 30, "1.5 eV": 33, "2 eV": 27, "3 eV": 22, "5 eV": 6.0}, "plasmonic_quality_−ε1/ε2_at_633_nm": 0.03, "colour_CIELAB": {"L*": 80, "a*": 2, "b*": 0, "C*": 2}, "sunlight_absorbed_by_an_opaque_piece_percent": 41, "daylight_through_a_10_nm_film_percent": 18, "width_of_hyperbolic_range_eV": 0.13, "absorption_of_a_small_sphere_in_water_um2_per_um3": {"400 to 700 nm": 11, "700 to 1350 nm": 4.2}, "mean_interband_ε2_from_800_to_2500_nm": 37}, "structure": {"cell": {"a": 4.158, "c": 11.331}, "sites": [["Y", "2a", 0, 0, 0], ["Ag", "2a", 0, 0, 0.3726], ["Al", "2a", 0, 0, 0.5909], ["Al", "4b", 0, 0.5, 0.2369]], "relaxed_in": "r²SCAN", "starting_structure": "a calculated one from the Alexandria database"}, "ground_state": {"method": "r²SCAN", "program": "dft", "energy_above_hull_meV_per_atom": 4, "magnetic_order": "none"}, "notes_on_the_results": {"notes": ["The free electrons' plasma energy is 3.94 eV (4.5 across c and 2.5 along c). The plasmon is given for light polarised across c, where the crystal conducts best. That polarisation's ε₁ first rises through zero at 0.58 eV, but with an ε₂ of 29 that is too damped to count as a plasmon. The lowest zero that is sharp, or has little loss, is the plasmon at 13.48 eV.", "Up to 8 eV, the mean ε₂ of the transitions between bands has a local peak of 62 at 0.8 eV. For light polarised across c, the ε₂ of the transitions between bands is already over 1 at 0.3 eV, the lowest energy that is looked at, so no onset is given. A clear window, in which it stays under 1 just above the plasmon, is looked for only where the plasmon lies under 5 eV.", "At 633 nm, by axis, ε is −3.4 + 31i across c and 4.4 + 21i along c. Depending on the polarisation, it reflects 62% across c and 52% along c, a contrast of 11 points by the unrounded values.", "The absorption of a small sphere of it in water has no strong, clear peak between 0.5 and 5 eV, but rises to 71 μm² per μm³ by 5 eV. The sphere's plasmon needs ε₁ near −3.5 and a small ε₂.", "From 0.36 eV to 0.49 eV the crystal is hyperbolic: ε₁ is negative for one polarisation and positive for another, and in both larger in size than ε₂. The loss matters least at 0.41 eV, where ε is −66 + 34i across c and 42 + 22i along c. Its lower end is set by the positive ε₁, and just beyond it ε is 21 + 24i along c. Its upper end is set by the negative ε₁, and just beyond it ε is −24 + 25i across c.", "The remaining notes are on the crystal's structure and ground state.", "Learned potentials relaxed some other structures of this formula and put them higher, and DFT didn't calculate them, so one may still be lower."]}, "run_times": {"this_property": ["r²SCAN single point with independent-particle optics (5 atoms, 800 k-points, 400-point k-mesh for the optics, 54 bands, k·p interpolation between the k-points): 28 s on 4 vCPUs (AMD EPYC)."]}}